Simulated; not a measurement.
{"formula": "C24H34N4O6", "space_group": "P-1", "property": "electric field gradients and quadrupole couplings", "method": {"name": "r²SCAN+rVV10", "program": "dft", "known_error": "In our tests on 74 crystals, 83 quadrupole couplings of various elements lay typically 10% from the measured ones, and within 25% four times in five, though small ones can be far off."}, "notes": ["The gradients are for atoms at rest. Vzz is the tensor's principal value of largest size. A coupling is the size of eQVzz/h, for the isotope's tabulated quadrupole moment Q (Stone, IAEA, INDC(NDS)-0833, 2021). A site's number counts its element's sites in the structure's order.", "Our tests had no ²H, and no ¹⁴N in a molecule. Where water or a CH₃, NH₃ or NH₄ group turns, a measured coupling is an average, and can be far smaller.", "The remaining notes are on the crystal's structure and ground state.", "In a crystal of molecules, the gap in r²SCAN+rVV10 was typically 35 to 45% narrower than by G₀W₀ in our tests."], "caution": "Some of these results are doubtful; see the notes after them.", "values": {"sites": {"C1": {"Vzz_1e21_V_per_m2": 0.55, "asymmetry": 0.02}, "C2": {"Vzz_1e21_V_per_m2": 4.18, "asymmetry": 0.07}, "C3": {"Vzz_1e21_V_per_m2": 2.59, "asymmetry": 0.04}, "C4": {"Vzz_1e21_V_per_m2": 2.52, "asymmetry": 0.48}, "C5": {"Vzz_1e21_V_per_m2": 0.6, "asymmetry": 0.9}, "C6": {"Vzz_1e21_V_per_m2": 4.02, "asymmetry": 0.76}, "C7": {"Vzz_1e21_V_per_m2": 2.9, "asymmetry": 0.81}, "C8": {"Vzz_1e21_V_per_m2": -0.43, "asymmetry": 0.43}, "C9": {"Vzz_1e21_V_per_m2": -2.37, "asymmetry": 0.65}, "C10": {"Vzz_1e21_V_per_m2": 0.91, "asymmetry": 0.25}, "C11": {"Vzz_1e21_V_per_m2": -0.3, "asymmetry": 0.33}, "C12": {"Vzz_1e21_V_per_m2": 3.63, "asymmetry": 0.72}, "H1": {"Vzz_1e21_V_per_m2": 2.7, "asymmetry": 0.02, "isotope": "2H", "quadrupole_coupling_size_MHz": 0.187, "highest_NQR_line_MHz": 0.141}, "H2": {"Vzz_1e21_V_per_m2": 2.81, "asymmetry": 0.08, "isotope": "2H", "quadrupole_coupling_size_MHz": 0.194, "highest_NQR_line_MHz": 0.149}, "H3": {"Vzz_1e21_V_per_m2": 2.73, "asymmetry": 0.04, "isotope": "2H", "quadrupole_coupling_size_MHz": 0.189, "highest_NQR_line_MHz": 0.143}, "H4": {"Vzz_1e21_V_per_m2": 2.92, "asymmetry": 0.03, "isotope": "2H", "quadrupole_coupling_size_MHz": 0.202, "highest_NQR_line_MHz": 0.153}, "H5": {"Vzz_1e21_V_per_m2": 2.81, "asymmetry": 0.03, "isotope": "2H", "quadrupole_coupling_size_MHz": 0.194, "highest_NQR_line_MHz": 0.147}, "H6": {"Vzz_1e21_V_per_m2": 2.73, "asymmetry": 0.03, "isotope": "2H", "quadrupole_coupling_size_MHz": 0.189, "highest_NQR_line_MHz": 0.143}, "H7": {"Vzz_1e21_V_per_m2": 2.71, "asymmetry": 0.04, "isotope": "2H", "quadrupole_coupling_size_MHz": 0.187, "highest_NQR_line_MHz": 0.142}, "H8": {"Vzz_1e21_V_per_m2": 2.77, "asymmetry": 0.03, "isotope": "2H", "quadrupole_coupling_size_MHz": 0.191, "highest_NQR_line_MHz": 0.145}, "H9": {"Vzz_1e21_V_per_m2": 2.72, "asymmetry": 0.02, "isotope": "2H", "quadrupole_coupling_size_MHz": 0.188, "highest_NQR_line_MHz": 0.142}, "H10": {"Vzz_1e21_V_per_m2": 2.8, "asymmetry": 0.06, "isotope": "2H", "quadrupole_coupling_size_MHz": 0.194, "highest_NQR_line_MHz": 0.148}, "H11": {"Vzz_1e21_V_per_m2": 2.73, "asymmetry": 0.02, "isotope": "2H", "quadrupole_coupling_size_MHz": 0.189, "highest_NQR_line_MHz": 0.142}, "H12": {"Vzz_1e21_V_per_m2": 2.81, "asymmetry": 0.08, "isotope": "2H", "quadrupole_coupling_size_MHz": 0.194, "highest_NQR_line_MHz": 0.15}, "H13": {"Vzz_1e21_V_per_m2": 1.55, "asymmetry": 0.25, "isotope": "2H", "quadrupole_coupling_size_MHz": 0.107, "highest_NQR_line_MHz": 0.087}, "H14": {"Vzz_1e21_V_per_m2": 2.71, "asymmetry": 0.04, "isotope": "2H", "quadrupole_coupling_size_MHz": 0.187, "highest_NQR_line_MHz": 0.142}, "H15": {"Vzz_1e21_V_per_m2": 2.85, "asymmetry": 0.24, "isotope": "2H", "quadrupole_coupling_size_MHz": 0.197, "highest_NQR_line_MHz": 0.159}, "H16": {"Vzz_1e21_V_per_m2": 2.7, "asymmetry": 0.02, "isotope": "2H", "quadrupole_coupling_size_MHz": 0.186, "highest_NQR_line_MHz": 0.141}, "H17": {"Vzz_1e21_V_per_m2": 2.79, "asymmetry": 0.04, "isotope": "2H", "quadrupole_coupling_size_MHz": 0.193, "highest_NQR_line_MHz": 0.147}, "O1": {"Vzz_1e21_V_per_m2": -14.1, "asymmetry": 0.16, "isotope": "17O", "quadrupole_coupling_size_MHz": 8.71, "highest_NQR_line_MHz": 2.6}, "O2": {"Vzz_1e21_V_per_m2": 12.1, "asymmetry": 0.13, "isotope": "17O", "quadrupole_coupling_size_MHz": 7.48, "highest_NQR_line_MHz": 2.24}, "O3": {"Vzz_1e21_V_per_m2": -15.6, "asymmetry": 0.11, "isotope": "17O", "quadrupole_coupling_size_MHz": 9.63, "highest_NQR_line_MHz": 2.88}, "N1": {"Vzz_1e21_V_per_m2": -6.95, "asymmetry": 0.12, "Vzz_axis": "at 57° to its shortest bond (to C)", "isotope": "14N", "quadrupole_coupling_size_MHz": 3.43, "highest_NQR_line_MHz": 2.68}, "N2": {"Vzz_1e21_V_per_m2": -6.36, "asymmetry": 0.47, "Vzz_axis": "at 89° to the line to its nearest atom, an H", "isotope": "14N", "quadrupole_coupling_size_MHz": 3.15, "highest_NQR_line_MHz": 2.73}}}, "structure": {"cell": {"a": 5.282, "b": 6.437, "c": 16.722, "alpha": 93.11, "beta": 91.68, "gamma": 102.15}, "sites": [["C", "2i", 0.0033, 0.4105, 0.1059], ["C", "2i", 0.0151, 0.7872, 0.3651], ["C", "2i", 0.0937, 0.8972, 0.2976], ["C", "2i", 0.1286, 0.622, 0.3865], ["C", "2i", 0.1409, 0.2271, 0.1126], ["C", "2i", 0.1754, 0.5607, 0.828], ["C", "2i", 0.2852, 0.8338, 0.2538], ["C", "2i", 0.2922, 0.2001, 0.0378], ["C", "2i", 0.3219, 0.5696, 0.3389], ["C", "2i", 0.3733, 0.8607, 0.5849], ["C", "2i", 0.4306, 0.0152, 0.0385], ["C", "2i", 0.4397, 0.2857, 0.4179], ["H", "2i", -0.0006, 0.0798, 0.1212], ["H", "2i", 0.0092, 0.027, 0.2787], ["H", "2i", 0.1124, 0.6067, 0.9505], ["H", "2i", 0.0712, 0.5335, 0.4382], ["H", "2i", 0.1333, 0.1719, 0.5976], ["H", "2i", 0.1444, 0.5613, 0.1035], ["H", "2i", 0.1605, 0.1785, 0.9847], ["H", "2i", 0.2197, 0.8068, 0.5386], ["H", "2i", 0.271, 0.2562, 0.1662], ["H", "2i", 0.2845, 0.8663, 0.6426], ["H", "2i", 0.2893, 0.8681, 0.0481], ["H", "2i", 0.3559, 0.9128, 0.2006], ["H", "2i", 0.4095, 0.3823, 0.7907], ["H", "2i", 0.434, 0.3483, 0.0305], ["H", "2i", 0.4174, 0.6122, 0.689], ["H", "2i", 0.4296, 0.9617, 0.9103], ["H", "2i", 0.474, 1.0196, 0.5711], ["O", "2i", 0.2086, 0.6736, 0.7709], ["O", "2i", 0.2944, 0.4034, 0.8388], ["O", "2i", 0.2922, 0.2923, 0.4726], ["N", "2i", 0.3965, 0.6741, 0.2733], ["N", "2i", 0.4531, 0.4102, 0.3534]], "relaxed_in": "r²SCAN+rVV10", "starting_structure": "a measured one from the Crystallography Open Database"}, "ground_state": {"method": "r²SCAN+rVV10", "program": "dft", "energy_above_hull_meV_per_atom": 119, "magnetic_order": "none"}, "notes_on_the_results": {"notes": ["By Löwdin's projections, N1's p orbital along the axis of Vzz holds 1.53 electrons, and the two across it 1.21 each on average; N2's p orbital along the axis of Vzz holds 1.57 electrons, and the two across it 1.25 each on average. These counts move charge from anions to cations, so they compare only between sites with like neighbours, and to about 0.03 electron. In our tests such counts followed large changes of a gradient, but not always those of about 10%.", "Where the asymmetry is near 1, Vzz's sign and axis say little.", "The remaining notes are on the crystal's structure and ground state.", "Its volume ends 6% smaller than in the measured structure from which it began. The calculation leaves out thermal and zero-point expansion."]}, "run_times": {"this_property": ["r²SCAN+rVV10 single point with electric field gradients (68 atoms, 80 k-points): 22 s on 16 vCPUs (Intel Xeon).", "r²SCAN+rVV10 single point (68 atoms, 80 k-points): 60 s on 16 vCPUs (Intel Xeon).", "Together these used 22 vCPU-minutes."]}}